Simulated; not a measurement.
{"formula": "BaRhP", "space_group": "Cmce", "property": "relaxed structure and formation energy", "method": {"name": "r²SCAN", "program": "dft", "known_error": "On compounds other than oxides and halides in our tests, it missed measured formation enthalpies by 0.06 eV per atom and volumes by 1.6% on average. Its competing phases and elements may have used any of our builds. Put on one zero, their energies agreed within 0.13 meV per atom in nine of ten, but about one magnetic run in fifty ended in another state."}, "notes": ["A learned potential took the relaxation's first steps, and DFT finished it. No distortion of lower symmetry was looked for, except any that an order of spins or orbitals brings, so the crystal may be unstable against one.", "The hull is built from a list of measured and predicted phases of these elements, in the same method. Most of those were relaxed by a learned potential and then loosely by DFT, which in a few left the potential's cell as it was.", "In our tests the cohesive energies of 22 transition metals missed by 0.4 eV per atom on average, and a compound carries its elements' errors in proportion.", "The states at the Fermi level are averaged over about 0.1 eV.", "The formation energy is relative to bcc Ba, fcc Rh and black P (measured enthalpies usually start from red P or else from white P, which lies higher)."], "structure": {"cell": {"a": 9.906, "b": 7.727, "c": 7.714}, "sites": [["Ba", "8d", 0.1864, 0, 0], ["Rh", "8f", 0, 0.1243, 0.3757], ["P", "8f", 0, 0.1701, 0.6707]], "relaxed_in": "r²SCAN", "before_relaxation": {"source": "a guess, made by putting other elements into another crystal's structure, and relaxing or resizing it with learned potentials", "space_group": "Cmce", "cell": {"a": 9.854, "b": 7.736, "c": 7.735}, "sites": [["Ba", "8d", 0.1868, 0, 0], ["Rh", "8f", 0, 0.1274, 0.3723], ["P", "8f", 0, 0.1669, 0.6666]]}}, "values": {"formation_energy_eV_per_atom": -1.128, "energy_above_hull_meV_per_atom": 0, "cohesive_energy_eV_per_atom": 4.75, "band_gap_eV": 0.0, "states_at_fermi_level_per_eV_per_atom": 0.79, "unenhanced_sommerfeld_coefficient_mJ_per_K2_per_mol_of_atoms": 1.87, "density_g_per_cm3": 6.1, "volume_Å3_per_atom": 24.6, "magnetic_order": "none", "dimensions_of_bonding": 3, "is_polar": false, "nearest_neighbours_Å": {"Rh–P": 2.24, "Ba–Rh": 3.39}, "neighbours": {"Ba": "6 Rh (2 at 3.39 and 4 at 3.57 Å), 6 P (2 at 3.40, 2 at 3.41 and 2 at 3.62 Å) and 5 Ba (1 at 3.69 and 4 at 4.06 Å)", "Rh": "3 P (1 at 2.24 and 2 at 2.30 Å), 1 Rh at 2.71 Å and 6 Ba (2 at 3.39 and 4 at 3.57 Å) [RhP₃ trigonal plane]", "P": "3 Rh (1 at 2.24 and 2 at 2.30 Å) and 6 Ba (2 at 3.40, 2 at 3.41 and 2 at 3.62 Å)"}, "lowest_mixture_of_other_formulas": [{"formula": "BaRh2P2", "space_group": "I4/mmm", "share_of_atoms": 0.417, "formation_energy_eV_per_atom": -1.1, "structure_is_from": "the Materials Project"}, {"formula": "Ba3P2", "space_group": "I-42d", "share_of_atoms": 0.298, "formation_energy_eV_per_atom": -1.243, "structure_is_from": "the Materials Project"}, {"formula": "Ba3Rh7P2", "space_group": "R-3m", "share_of_atoms": 0.286, "formation_energy_eV_per_atom": -0.637, "structure_is_by_analogy": true}], "energy_above_that_mixture_meV_per_atom": -118}, "notes_on_the_results": {"notes": ["Through its 6 P, Ba shares a face with 1 Ba, edges with 5 Ba and 6 Rh, and corners with 16 Ba (Ba–P–Ba 106 to 150°) and 6 Rh. Through its 3 P, Rh shares edges with 6 Ba and 1 Rh, and corners with 6 Ba and 4 Rh (Rh–P–Rh 144°).", "Another structure of this formula, one built by analogy with a form of BaIrP, in space group P2_13, lies 4 meV per atom below the crystal, which counts as a tie, and its volume is about 7% smaller.", "The relaxed crystal is itself among the listed phases, one built by analogy with a form of BaPdP.", "No lower state came from starting with parallel or opposed spins. The first, coarse run had moments, which died in the relaxation."]}, "run_times": {"relaxation_and_ground_state": ["The learned potential PET-MAD, first guess at the structure, which DFT may not use (12 atoms): 16 s on 4 vCPUs (AMD EPYC).", "r²SCAN single point, 7 runs (12 atoms): from 10 s (128 k-points, light settings) to 33 s (128 k-points, spin-polarised, light settings) on 4 vCPUs (AMD EPYC), summing to 2.8 min.", "r²SCAN single point, 4 runs: from 11 s (12 atoms, 300 k-points) to 14 s (24 atoms, 64 k-points, spin-polarised, light settings) on 16 vCPUs (AMD EPYC), summing to 51 s.", "r²SCAN relaxation, 2 runs (12 atoms, 128 k-points, spin-polarised, 5 steps): 21 to 23 s each on 16 vCPUs (AMD EPYC).", "r²SCAN single point with band energies (12 atoms, 150 k-points, bands at 172 k-points): 14 s on 16 vCPUs (AMD EPYC).", "Together these used 41 vCPU-minutes."]}}